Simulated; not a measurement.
{"formula": "LiGeSbSe3", "space_group": "P3m1", "property": "electric field gradients and quadrupole couplings", "method": {"name": "r²SCAN", "program": "dft", "known_error": "In our tests on 74 crystals, 83 quadrupole couplings of various elements lay typically 10% from the measured ones, and within 25% four times in five, though small ones can be far off."}, "notes": ["The gradients are for atoms at rest. Vzz is the tensor's principal value of largest size. A coupling is the size of eQVzz/h, for the isotope's tabulated quadrupole moment Q (Stone, IAEA, INDC(NDS)-0833, 2021). A site's number counts its element's sites in the structure's order.", "Spin–orbit coupling is left out, which can move the gradients at and beside Sb. In our tests it moved some heavy elements' by next to nothing, and Bi's in Bi₂Se₃ by over half.", "The remaining notes are on the crystal's structure and ground state.", "With spin–orbit coupling a gap in r²SCAN is usually too narrow, so it needn't be nearer the real one than the gap without."], "caution": "The crystal's structure or ground state is in some doubt; see the notes after the results.", "values": {"sites": {"Li": {"Vzz_1e21_V_per_m2": 0.012, "asymmetry": 0.0, "isotope": "7Li", "quadrupole_coupling_size_MHz": 0.012, "highest_NQR_line_MHz": 0.006}, "Ge": {"Vzz_1e21_V_per_m2": -0.95, "asymmetry": 0.0, "isotope": "73Ge", "quadrupole_coupling_size_MHz": 4.52, "highest_NQR_line_MHz": 0.754}, "Sb": {"Vzz_1e21_V_per_m2": 1.75, "asymmetry": 0.0, "Vzz_axis": "along c", "isotope": "121Sb", "quadrupole_coupling_size_MHz": 22.9, "highest_NQR_line_MHz": 6.87}, "Se1": {"Vzz_1e21_V_per_m2": 4.4, "asymmetry": 0.0}, "Se2": {"Vzz_1e21_V_per_m2": 4.3, "asymmetry": 0.0}, "Se3": {"Vzz_1e21_V_per_m2": -7.17, "asymmetry": 0.0}}}, "structure": {"cell": {"a": 4.007, "c": 10.026}, "sites": [["Li", "1a", 0, 0, 0], ["Ge", "1b", "1/3", "2/3", 0.3118], ["Sb", "1c", "2/3", "1/3", 0.6759], ["Se", "1a", 0, 0, 0.5093], ["Se", "1b", "1/3", "2/3", 0.8499], ["Se", "1c", "2/3", "1/3", 0.1741]], "relaxed_in": "r²SCAN", "starting_structure": "a calculated one, made by putting other elements into a structure from the Materials Project or the Crystallography Open Database and relaxing it with the learned potential PET-OMat"}, "ground_state": {"method": "r²SCAN", "program": "dft", "energy_above_hull_meV_per_atom": 64, "magnetic_order": "none"}, "notes_on_the_results": {"notes": ["By Löwdin's projections, Sb's p orbital along the axis of Vzz holds 0.79 electrons, and the two across it 0.81 each on average. These counts move charge from anions to cations, so they compare only between sites with like neighbours, and to about 0.03 electron. In our tests an imbalance of under 0.2 electron followed the gradient poorly.", "The remaining notes are on the crystal's structure and ground state.", "Without spin–orbit coupling, a narrow gap in r²SCAN of a compound of Sb, Te, Hg or Tl can be too wide as well as too narrow."]}, "run_times": {"this_property": ["r²SCAN single point with electric field gradients (6 atoms, 243 k-points): 13 s on 4 vCPUs (Intel Xeon).", "r²SCAN single point (6 atoms, 243 k-points): 14 s on 4 vCPUs (Intel Xeon).", "Together these used 1.8 vCPU-minutes."]}}